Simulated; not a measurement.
{"material": "V₂AlC on InGaP₂(110)", "family": "metallic compounds on III–V and II–VI semiconductors", "design": {"semiconductor": "InGaP2", "face": "(110)", "contact": "V2AlC"}, "name": "V₂AlC on InGaP₂(110)", "semiconductor": "InGaP2", "semiconductor_face": "(110)", "contact": "V2AlC", "contact_structure": "MAX phase", "contact_space_group": "P6_3/mmc", "spin": "none, so any magnetic order is left out", "terminating_element": null, "segregated_element": null, "method": "Periodic cells of alternating semiconductor and contact, each with two interfaces and its own orientation of the contact, which takes the strain. The learned potential PET-MAD chose each cell's endings and arrangement. Our DFT code then relaxed all but the semiconductor's middle in r²SCAN (PAW, 480 eV). A barrier joins r²SCAN's Fermi level to the bulk's HSE06 band edges through the electrostatic potential in that middle, with spin–orbit coupling in the valence edge. It and the interface energy are means of the cell's two interfaces. The interface energy is against the bulk semiconductor and the strained contact, whose strain energy is the learned potential's, at the chemical potentials given, which are in the middle of any range that is left free, and against the pure element for any added atoms. That with no reservoir has each cell at the potentials that favour it least, of those that the two crystals allow with the difference between the two mixed elements held as given. A relaxation has settled once its forces are under 0.12 eV/Å and the next step promises under 0.03 eV, or once they are under 0.35 eV/Å and two steps have gained under 0.03 eV.", "check_against_measurements": {"summary": "This method failed its comparison with measurements on such contacts. Against 47 published barriers of cleanly laid contacts on III–V crystals, nearly all pure metals and two on an antimony-covered face, it was 0.30 eV off (root mean square), and 0.19 eV too low on average. The difference between two contacts on one crystal was 0.22 eV off, which is worse than the 0.17 eV of predicting none, though the difference between two semiconductors under one metal did beat that. These compounds, the ordered alloys and interface energies are unchecked. So these values are this method's, and aren't known to be a real contact's.", "properties": {}}, "notes": ["with one cell, the barrier is that of the arrangement found, and another search could give a different one", "every interface is clean and at 0 K; the search lets the outer 3 to 4 Å of each crystal mix, which for a reactive metal can take up most or all of the contact, as that may be only 11 Å thick", "the search is short and can miss the lowest arrangement, and the barriers have no image lowering or band bending", "the k-mesh is shifted to leave out the zone's centre, so states at a band's very edge aren't sampled; a negative barrier means that the Fermi level lies in the band, and its size is rough", "VASP supplied the band edges' small steps from the k-mesh to the true extrema, and the spin–orbit shift", "the two mixed elements' chemical potentials differ as the energies of formation of InP and GaP do, or as nearly as the contact allows", "InGaP₂ is an ordered crystal, which stands for the alloy with equal parts"], "electron_barrier_eV": 0.58, "hole_barrier_eV": 1.16, "hse06_band_gap_eV": 1.73, "interface_energy_J_per_m2": 0.61, "interface_energy_with_no_reservoir_J_per_m2": 1.58, "values_are": "means over the cells", "cells_without_a_result": 0, "barrier_standard_error_eV": 0.14, "barrier_standard_error_is": "from the 0.14 eV by which such a contact's cells usually scatter", "chemical_potentials_against_the_elements_eV": {"In": -0.35, "Ga": -0.64, "P": -0.35, "V": -0.41, "Al": -0.82, "C": -0.82}, "cells": [{"contact_face": "(0001)", "contact_strains_percent": [0.1, -1.0], "area_angstrom2": 114.3, "formula": "C64Al48Ga35In35P72V128", "electron_barrier_eV": 0.58, "hole_barrier_eV": 1.16, "interface_energy_J_per_m2": 0.61, "rough_electron_barriers_at_the_semiconductors_upper_and_lower_faces_from_the_field_in_its_middle_eV": [0.49, 0.67], "k_mesh": [6, 2, 1], "largest_force_eV_per_angstrom": 0.064, "relaxation_settled": true, "thickest_mixed_layer_angstrom": 0.0, "contact_atoms": 240, "contact_atoms_over_3.6_angstrom_from_the_semiconductors": 179, "structure_from_the_learned_potential": {"lattice_angstrom": [[0.0, 5.714, 0.0], [-20.01, 0.0, 0.0], [-9.846, -1.267, 52.528]], "species": ["V", "V", "V", "V", "V", "V", "V", "V", "V", "V", "V", "V", "V", "V", "V", "V", "C", "C", "C", "C", "C", "C", "C", "C", "C", "C", "C", "C", "C", "C", "C", "C", "V", "V", "V", "V", "V", "V", "V", "V", "V", "V", "V", "V", "V", "V", "V", "V", "P", "P", "P", "P", "P", "P", "Ga", "Ga", "Ga", "Ga", "Ga", "In", "In", "In", "P", "In", "In", "P", "P", "P", "P", "P", "P", "P", "P", "P", "Ga", "Ga", "Ga", "Ga", "Ga", "In", "In", "In", "In", "In", "P", "P", "P", "P", "P", "Ga", "P", "Ga", "P", "Ga", "P", "Ga", "P", "Ga", "P", "P", "In", "P", "In", "P", "In", "P", "In", "P", "In", "Ga", "P", "Ga", "P", "Ga", "P", "Ga", "P", "Ga", "P", "P", "In", "P", "In", "P", "In", "P", "In", "P", "In", "Ga", "P", "Ga", "P", "Ga", "P", "Ga", "P", "Ga", "P", "P", "In", "P", "In", "P", "In", "P", "In", "P", "In", "Ga", "P", "Ga", "P", "Ga", "P", "Ga", "P", "Ga", "P", "P", "P", "In", "P", "P", "In", "In", "P", "In", "In", "P", "P", "P", "Ga", "Ga", "Ga", "P", "Ga", "Ga", "P", "In", "In", "In", "In", "In", "P", "P", "P", "P", "P", "P", "V", "V", "V", "V", "V", "V", "V", "V", "V", "V", "V", "V", "V", "V", "V", "V", "C", "C", "C", "C", "C", "C", "C", "C", "C", "C", "C", "C", "C", "C", "C", "C", "V", "V", "V", "V", "V", "V", "V", "V", "V", "V", "V", "V", "V", "V", "V", "V", "Al", "Al", "Al", "Al", "Al", "Al", "Al", "Al", "Al", "Al", "Al", "Al", "Al", "Al", "Al", "Al", "V", "V", "V", "V", "V", "V", "V", "V", "V", "V", "V", "V", "V", "V", "V", "V", "C", "C", "C", "C", "C", "C", "C", "C", "C", "C", "C", "C", "C", "C", "C", "C", "V", "V", "V", "V", "V", "V", "V", "V", "V", "V", "V", "V", "V", "V", "V", "V", "Al", "Al", "Al", "Al", "Al", "Al", "Al", "Al", "Al", "Al", "Al", "Al", "Al", "Al", "Al", "Al", "V", "V", "V", "V", "V", "V", "V", "V", "V", "V", "V", "V", "V", "V", "V", "V", "C", "C", "C", "C", "C", "C", "C", "C", "C", "C", "C", "C", "C", "C", "C", "C", "V", "V", "V", "V", "V", "V", "V", "V", "V", "V", "V", "V", "V", "V", "V", "V", "Al", "Al", "Al", "Al", "Al", "Al", "Al", "Al", "Al", "Al", "Al", "Al", "Al", "Al", "Al", "Al"], "cartesian_positions_angstrom": [[-9.308, 1.453, -18.432], [-6.785, 5.755, -18.431], [-19.306, 1.462, -18.41], [-11.83, 2.872, -18.416], [-11.826, 5.742, -18.413], [-6.809, 2.909, -18.416], [-19.296, 4.307, -18.401], [-9.301, 4.317, -18.413], [-16.786, 2.874, -18.404], [-16.809, 5.756, -18.403], [-1.805, 5.752, -18.396], [-14.293, 4.315, -18.403], [-1.812, 2.902, -18.39], [-4.282, 1.491, -18.396], [-14.309, 1.443, -18.394], [-4.286, 4.318, -18.391], [-10.142, 2.866, -17.346], [-7.652, 1.481, -17.337], [-0.111, 5.735, -17.307], [-17.642, 1.464, -17.297], [-7.651, 4.335, -17.301], [-10.126, 5.738, -17.293], [-12.636, 4.313, -17.28], [-17.635, 4.319, -17.273], [-5.142, 5.763, -17.272], [-0.123, 2.875, -17.258], [-15.126, 2.868, -17.264], [-5.14, 2.91, -17.267], [-15.154, 5.748, -17.259], [-2.642, 4.336, -17.244], [-2.625, 1.482, -17.242], [-12.651, 1.459, -17.236], [-15.978, 4.312, -16.239], [-10.961, 4.285, -16.197], [-0.968, 4.306, -16.174], [-10.955, 1.434, -16.185], [-6.0, 4.33, -16.184], [-5.992, 1.498, -16.177], [-0.953, 1.44, -16.164], [-8.427, 5.797, -16.18], [-3.522, 5.793, -16.154], [-18.431, 2.869, -16.136], [-13.5, 2.886, -16.135], [-18.47, 5.769, -16.12], [-13.481, 5.742, -16.109], [-8.495, 2.88, -16.079], [-3.468, 2.9, -16.052], [-15.988, 1.463, -16.058], [-1.6, 2.803, -14.445], [-10.424, 2.798, -14.435], [-4.403, 1.499, -14.35], [-7.571, 1.547, -14.33], [-14.172, 1.53, -14.301], [-17.888, 1.564, -14.245], [-11.958, 5.244, -14.09], [-19.854, 5.093, -14.07], [-4.604, 4.744, -14.056], [-16.126, 5.514, -14.047], [-7.362, 4.808, -14.038], [-6.005, 2.373, -12.176], [-13.991, 2.875, -12.101], [-17.992, 2.836, -12.004], [-16.009, 4.441, -11.984], [-1.989, 2.947, -11.948], [-10.001, 2.974, -11.947], [-12.042, 4.492, -11.889], [-19.94, 4.435, -11.846], [-4.143, 4.193, -11.841], [-7.843, 4.22, -11.834], [-1.996, 1.25, -10.071], [-9.999, 1.272, -10.071], [-14.032, 1.373, -10.04], [-17.963, 1.33, -9.986], [-5.997, 1.199, -9.964], [-15.987, 5.729, -9.97], [-4.021, 5.636, -9.972], [-7.982, 5.65, -9.962], [-12.052, 5.787, -9.933], [-19.956, 5.765, -9.914], [-1.996, 2.812, -8.034], [-10.009, 2.825, -8.03], [-6.0, 2.851, -8.026], [-14.005, 2.874, -7.991], [-17.992, 2.883, -7.978], [-12.0, 4.411, -8.001], [-15.995, 4.423, -7.995], [-0.003, 4.395, -7.988], [-3.977, 4.371, -7.974], [-8.021, 4.374, -7.973], [-16.008, 0.0, -6.003], [-18.009, 1.308, -6.003], [-12.006, 0.0, -6.003], [-14.007, 1.308, -6.003], [-8.004, 0.0, -6.003], [-10.005, 1.308, -6.003], [-4.002, 0.0, -6.003], [-6.003, 1.308, -6.003], [0.0, 0.0, -6.003], [-2.001, 1.308, -6.003], [-16.008, 4.406, -4.002], [-18.009, 2.857, -4.002], [-12.006, 4.406, -4.002], [-14.007, 2.857, -4.002], [-8.004, 4.406, -4.002], [-10.005, 2.857, -4.002], [-4.002, 4.406, -4.002], [-6.003, 2.857, -4.002], [0.0, 4.406, -4.002], [-2.001, 2.857, -4.002], [-16.008, 0.0, -2.001], [-18.009, 1.308, -2.001], [-12.006, 0.0, -2.001], [-14.007, 1.308, -2.001], [-8.004, 0.0, -2.001], [-10.005, 1.308, -2.001], [-4.002, 0.0, -2.001], [-6.003, 1.308, -2.001], [0.0, 0.0, -2.001], [-2.001, 1.308, -2.001], [-16.008, 4.406, 0.0], [-18.009, 2.857, 0.0], [-12.006, 4.406, 0.0], [-14.007, 2.857, 0.0], [-8.004, 4.406, 0.0], [-10.005, 2.857, 0.0], [-4.002, 4.406, 0.0], [-6.003, 2.857, 0.0], [0.0, 4.406, 0.0], [-2.001, 2.857, 0.0], [-16.008, 0.0, 2.001], [-18.009, 1.308, 2.001], [-12.006, 0.0, 2.001], [-14.007, 1.308, 2.001], [-8.004, 0.0, 2.001], [-10.005, 1.308, 2.001], [-4.002, 0.0, 2.001], [-6.003, 1.308, 2.001], [0.0, 0.0, 2.001], [-2.001, 1.308, 2.001], [-16.008, 4.406, 4.002], [-18.009, 2.857, 4.002], [-12.006, 4.406, 4.002], [-14.007, 2.857, 4.002], [-8.004, 4.406, 4.002], [-10.005, 2.857, 4.002], [-4.002, 4.406, 4.002], [-6.003, 2.857, 4.002], [0.0, 4.406, 4.002], [-2.001, 2.857, 4.002], [-16.008, 0.0, 6.003], [-18.009, 1.308, 6.003], [-12.006, 0.0, 6.003], [-14.007, 1.308, 6.003], [-8.004, 0.0, 6.003], [-10.005, 1.308, 6.003], [-4.002, 0.0, 6.003], [-6.003, 1.308, 6.003], [0.0, 0.0, 6.003], [-2.001, 1.308, 6.003], [-8.029, 4.411, 8.002], [-19.964, 4.384, 8.012], [-5.987, 2.972, 7.884], [-12.056, 4.393, 8.034], [-15.996, 4.387, 8.053], [-10.039, 2.9, 7.942], [-2.008, 2.932, 7.954], [-4.004, 4.495, 8.102], [-17.994, 2.833, 7.987], [-14.011, 2.809, 8.013], [-10.046, 1.217, 9.823], [-1.931, 1.241, 9.828], [-6.095, 1.464, 9.854], [-7.974, 5.782, 9.939], [-16.002, 5.696, 10.046], [-20.004, 5.571, 10.064], [-18.02, 1.264, 9.997], [-11.981, 5.58, 10.104], [-4.071, 0.228, 10.084], [-13.971, 1.265, 10.055], [-6.874, 2.615, 11.972], [-10.049, 2.236, 12.028], [-17.828, 2.691, 12.046], [-1.617, 2.127, 12.063], [-14.164, 2.754, 12.08], [-16.13, 4.722, 12.297], [-0.069, 4.644, 12.362], [-11.766, 4.64, 12.395], [-7.751, 5.643, 12.413], [-4.172, 5.776, 12.503], [-4.215, 3.131, 12.51], [-18.316, 4.502, 14.18], [-5.855, 5.904, 14.171], [-13.311, 4.486, 14.247], [-3.33, 1.617, 14.249], [-10.878, 5.921, 14.248], [-8.296, 1.59, 14.255], [-15.818, 5.924, 14.287], [-8.27, 4.447, 14.278], [-0.726, 5.91, 14.279], [-15.834, 3.07, 14.294], [-3.339, 4.487, 14.292], [-10.865, 3.101, 14.298], [-0.74, 3.123, 14.317], [-5.758, 3.041, 14.376], [-13.339, 1.598, 14.398], [-18.308, 1.626, 14.425], [-9.985, 4.504, 15.358], [-2.442, 5.921, 15.373], [-2.446, 3.062, 15.388], [-14.996, 4.498, 15.405], [-9.986, 1.636, 15.391], [-4.972, 1.603, 15.396], [-4.966, 4.501, 15.405], [-17.46, 5.91, 15.422], [-12.51, 3.065, 15.416], [-17.486, 3.074, 15.44], [-12.474, 5.895, 15.434], [-7.494, 5.89, 15.432], [-7.468, 3.029, 15.433], [-14.978, 1.647, 15.451], [-19.971, 1.652, 15.445], [-19.951, 4.519, 15.463], [-9.168, 5.911, 16.516], [-9.155, 3.056, 16.522], [-4.121, 5.921, 16.526], [-1.64, 1.635, 16.529], [-1.64, 4.505, 16.536], [-16.648, 4.493, 16.553], [-6.639, 1.598, 16.533], [-6.628, 4.485, 16.538], [-14.144, 5.904, 16.557], [-11.636, 1.635, 16.546], [-4.105, 3.047, 16.545], [-14.157, 3.088, 16.564], [-11.645, 4.487, 16.557], [-16.623, 1.639, 16.573], [-19.125, 5.917, 16.57], [-19.133, 3.09, 16.57], [-13.304, 1.635, 18.725], [-13.3, 4.491, 18.73], [-10.801, 5.916, 18.716], [-8.306, 1.626, 18.703], [-10.799, 3.058, 18.718], [-8.305, 4.485, 18.703], [-5.792, 5.91, 18.709], [-3.292, 1.627, 18.71], [-5.796, 3.05, 18.705], [-3.296, 4.489, 18.708], [-0.798, 5.921, 18.719], [-18.301, 1.639, 18.737], [-0.802, 3.063, 18.718], [-18.298, 4.496, 18.736], [-15.803, 5.916, 18.731], [-15.805, 3.069, 18.734], [-11.64, 1.626, 20.897], [-11.64, 4.483, 20.896], [-9.139, 5.909, 20.889], [-6.639, 1.624, 20.885], [-9.139, 3.053, 20.889], [-6.639, 4.479, 20.885], [-4.136, 5.91, 20.889], [-1.636, 1.627, 20.894], [-4.137, 3.053, 20.888], [-1.637, 4.484, 20.894], [-19.146, 5.915, 20.901], [-16.642, 1.628, 20.905], [-19.146, 3.057, 20.901], [-16.642, 4.486, 20.906], [-14.141, 5.914, 20.902], [-14.141, 3.055, 20.902], [-12.475, 5.912, 22.029], [-12.475, 3.056, 22.03], [-9.974, 4.482, 22.023], [-7.474, 5.91, 22.018], [-9.974, 1.626, 22.022], [-7.474, 3.053, 22.018], [-4.974, 4.482, 22.018], [-2.474, 5.912, 22.024], [-4.974, 1.626, 22.018], [-2.474, 3.056, 22.024], [-19.983, 4.486, 22.03], [-17.48, 5.915, 22.034], [-19.983, 1.629, 22.03], [-17.48, 3.058, 22.034], [-14.976, 4.486, 22.034], [-14.977, 1.629, 22.034], [-13.307, 1.628, 23.164], [-13.307, 4.485, 23.163], [-10.806, 5.912, 23.158], [-8.306, 1.625, 23.153], [-10.805, 3.055, 23.158], [-8.306, 4.482, 23.153], [-5.808, 5.91, 23.152], [-3.309, 1.627, 23.155], [-5.808, 3.054, 23.152], [-3.309, 4.483, 23.155], [-0.808, 5.913, 23.16], [-18.315, 1.629, 23.164], [-0.808, 3.056, 23.16], [-18.315, 4.486, 23.164], [-15.811, 5.914, 23.166], [-15.811, 3.057, 23.166], [-11.646, 1.627, 25.333], [-11.646, 4.484, 25.333], [-9.146, 5.911, 25.33], [-6.648, 1.625, 25.327], [-9.146, 3.054, 25.33], [-6.648, 4.482, 25.327], [-4.148, 5.911, 25.328], [-1.648, 1.627, 25.33], [-4.148, 3.054, 25.328], [-1.648, 4.484, 25.33], [-19.155, 5.913, 25.333], [-16.652, 1.629, 25.335], [-19.155, 3.057, 25.333], [-16.652, 4.486, 25.335], [-14.148, 5.914, 25.335], [-14.148, 3.057, 25.335], [-13.31, 1.629, 27.511], [-13.31, 4.486, 27.51], [-10.81, 5.913, 27.51], [-8.311, 1.626, 27.509], [-10.81, 3.056, 27.51], [-8.311, 4.483, 27.509], [-5.812, 5.91, 27.506], [-3.311, 1.625, 27.505], [-5.812, 3.054, 27.506], [-3.311, 4.482, 27.505], [-0.809, 5.912, 27.507], [-18.316, 1.628, 27.509], [-0.809, 3.055, 27.506], [-18.316, 4.485, 27.509], [-15.812, 5.914, 27.51], [-15.812, 3.058, 27.51], [-12.475, 5.916, 28.641], [-12.475, 3.059, 28.641], [-9.976, 4.485, 28.642], [-7.476, 5.912, 28.639], [-9.975, 1.628, 28.641], [-7.476, 3.055, 28.639], [-4.976, 4.483, 28.636], [-2.476, 5.912, 28.635], [-4.976, 1.626, 28.635], [-2.476, 3.055, 28.635], [-19.984, 4.485, 28.637], [-17.48, 5.915, 28.64], [-19.984, 1.628, 28.637], [-17.48, 3.059, 28.64], [-14.976, 4.488, 28.64], [-14.976, 1.631, 28.641], [-11.639, 1.631, 29.776], [-11.64, 4.487, 29.776], [-9.14, 5.913, 29.775], [-6.638, 1.627, 29.772], [-9.14, 3.057, 29.775], [-6.639, 4.483, 29.771], [-4.14, 5.911, 29.768], [-1.641, 1.628, 29.769], [-4.14, 3.054, 29.769], [-1.641, 4.483, 29.77], [-19.148, 5.914, 29.77], [-16.642, 1.631, 29.772], [-19.148, 3.057, 29.769], [-16.642, 4.488, 29.772], [-14.139, 5.917, 29.774], [-14.139, 3.061, 29.773], [-13.3, 1.636, 31.952], [-13.303, 4.491, 31.954], [-10.807, 5.918, 31.952], [-8.298, 1.625, 31.945], [-10.803, 3.059, 31.953], [-8.303, 4.482, 31.947], [-5.798, 5.908, 31.945], [-3.308, 1.62, 31.944], [-5.8, 3.055, 31.945], [-3.304, 4.481, 31.943], [-0.808, 5.908, 31.936], [-18.308, 1.63, 31.935], [-0.806, 3.053, 31.943], [-18.307, 4.481, 31.934], [-15.799, 5.923, 31.945], [-15.798, 3.061, 31.94]]}, "structure_relaxed_in_r2scan": {"lattice_angstrom": [[0.0, 5.714, 0.0], [-20.01, 0.0, 0.0], [-9.852, -1.246, 52.468]], "species": ["V", "V", "V", "V", "V", "V", "V", "V", "V", "V", "V", "V", "V", "V", "V", "V", "C", "C", "C", "C", "C", "C", "C", "C", "C", "C", "C", "C", "C", "C", "C", "C", "V", "V", "V", "V", "V", "V", "V", "V", "V", "V", "V", "V", "V", "V", "V", "V", "P", "P", "P", "P", "P", "P", "Ga", "Ga", "Ga", "Ga", "Ga", "In", "In", "In", "P", "In", "In", "P", "P", "P", "P", "P", "P", "P", "P", "P", "Ga", "Ga", "Ga", "Ga", "Ga", "In", "In", "In", "In", "In", "P", "P", "P", "P", "P", "Ga", "P", "Ga", "P", "Ga", "P", "Ga", "P", "Ga", "P", "P", "In", "P", "In", "P", "In", "P", "In", "P", "In", "Ga", "P", "Ga", "P", "Ga", "P", "Ga", "P", "Ga", "P", "P", "In", "P", "In", "P", "In", "P", "In", "P", "In", "Ga", "P", "Ga", "P", "Ga", "P", "Ga", "P", "Ga", "P", "P", "In", "P", "In", "P", "In", "P", "In", "P", "In", "Ga", "P", "Ga", "P", "Ga", "P", "Ga", "P", "Ga", "P", "P", "P", "In", "P", "P", "In", "In", "P", "In", "In", "P", "P", "P", "Ga", "Ga", "Ga", "P", "Ga", "Ga", "P", "In", "In", "In", "In", "In", "P", "P", "P", "P", "P", "P", "V", "V", "V", "V", "V", "V", "V", "V", "V", "V", "V", "V", "V", "V", "V", "V", "C", "C", "C", "C", "C", "C", "C", "C", "C", "C", "C", "C", "C", "C", "C", "C", "V", "V", "V", "V", "V", "V", "V", "V", "V", "V", "V", "V", "V", "V", "V", "V", "Al", "Al", "Al", "Al", "Al", "Al", "Al", "Al", "Al", "Al", "Al", "Al", "Al", "Al", "Al", "Al", "V", "V", "V", "V", "V", "V", "V", "V", "V", "V", "V", "V", "V", "V", "V", "V", "C", "C", "C", "C", "C", "C", "C", "C", "C", "C", "C", "C", "C", "C", "C", "C", "V", "V", "V", "V", "V", "V", "V", "V", "V", "V", "V", "V", "V", "V", "V", "V", "Al", "Al", "Al", "Al", "Al", "Al", "Al", "Al", "Al", "Al", "Al", "Al", "Al", "Al", "Al", "Al", "V", "V", "V", "V", "V", "V", "V", "V", "V", "V", "V", "V", "V", "V", "V", "V", "C", "C", "C", "C", "C", "C", "C", "C", "C", "C", "C", "C", "C", "C", "C", "C", "V", "V", "V", "V", "V", "V", "V", "V", "V", "V", "V", "V", "V", "V", "V", "V", "Al", "Al", "Al", "Al", "Al", "Al", "Al", "Al", "Al", "Al", "Al", "Al", "Al", "Al", "Al", "Al"], "cartesian_positions_angstrom": [[-9.31, 1.446, -18.425], [-6.783, 5.741, -18.424], [-19.304, 1.452, -18.394], [-11.816, 2.865, -18.403], [-11.806, 5.735, -18.384], [-6.799, 2.892, -18.41], [-19.286, 4.294, -18.382], [-9.285, 4.305, -18.396], [-16.788, 2.86, -18.396], [-16.795, 5.749, -18.395], [-1.78, 5.739, -18.386], [-14.282, 4.307, -18.396], [-1.781, 2.886, -18.372], [-4.274, 1.471, -18.384], [-14.292, 1.427, -18.391], [-4.276, 4.298, -18.383], [-10.135, 2.855, -17.324], [-7.644, 1.46, -17.337], [-0.093, 5.716, -17.295], [-17.632, 1.45, -17.281], [-7.637, 4.324, -17.296], [-10.105, 5.722, -17.265], [-12.623, 4.311, -17.277], [-17.617, 4.316, -17.273], [-5.135, 5.738, -17.27], [-0.105, 2.862, -17.228], [-15.113, 2.836, -17.288], [-5.13, 2.903, -17.262], [-15.143, 5.731, -17.259], [-2.628, 4.318, -17.251], [-2.61, 1.469, -17.252], [-12.64, 1.45, -17.222], [-15.958, 4.268, -16.251], [-10.955, 4.269, -16.181], [-0.965, 4.299, -16.154], [-10.94, 1.426, -16.189], [-6.007, 4.309, -16.189], [-5.975, 1.485, -16.192], [-0.954, 1.411, -16.158], [-8.412, 5.786, -16.176], [-3.497, 5.773, -16.177], [-18.406, 2.873, -16.15], [-13.509, 2.891, -16.137], [-18.464, 5.746, -16.122], [-13.495, 5.719, -16.12], [-8.476, 2.854, -16.095], [-3.447, 2.88, -16.07], [-15.961, 1.45, -16.074], [-1.618, 2.808, -14.433], [-10.394, 2.791, -14.429], [-4.415, 1.468, -14.347], [-7.543, 1.562, -14.323], [-14.158, 1.536, -14.333], [-17.888, 1.576, -14.261], [-11.904, 5.344, -14.118], [-20.015, 5.28, -14.072], [-4.531, 4.679, -14.073], [-16.266, 5.457, -14.075], [-7.396, 4.772, -14.037], [-6.036, 2.397, -12.14], [-14.005, 2.891, -12.149], [-18.018, 2.867, -12.034], [-16.027, 4.444, -11.987], [-1.973, 2.948, -11.934], [-10.039, 2.989, -11.933], [-12.057, 4.524, -11.914], [-19.965, 4.485, -11.868], [-4.153, 4.168, -11.833], [-7.864, 4.218, -11.818], [-2.005, 1.247, -10.061], [-10.01, 1.274, -10.064], [-14.038, 1.393, -10.054], [-17.986, 1.352, -9.999], [-6.005, 1.194, -9.948], [-16.0, 5.754, -9.988], [-4.029, 5.629, -9.98], [-7.994, 5.651, -9.96], [-12.068, 5.785, -9.944], [-19.962, 5.763, -9.914], [-2.001, 2.814, -8.042], [-10.021, 2.827, -8.039], [-6.006, 2.856, -8.031], [-14.019, 2.878, -8.005], [-17.989, 2.886, -7.991], [-12.011, 4.415, -7.996], [-16.002, 4.44, -7.999], [-0.006, 4.394, -7.979], [-3.985, 4.373, -7.97], [-8.028, 4.375, -7.966], [-16.008, 0.0, -6.003], [-18.009, 1.308, -6.003], [-12.006, 0.0, -6.003], [-14.007, 1.308, -6.003], [-8.004, 0.0, -6.003], [-10.005, 1.308, -6.003], [-4.002, 0.0, -6.003], [-6.003, 1.308, -6.003], [0.0, 0.0, -6.003], [-2.001, 1.308, -6.003], [-16.008, 4.406, -4.002], [-18.009, 2.857, -4.002], [-12.006, 4.406, -4.002], [-14.007, 2.857, -4.002], [-8.004, 4.406, -4.002], [-10.005, 2.857, -4.002], [-4.002, 4.406, -4.002], [-6.003, 2.857, -4.002], [0.0, 4.406, -4.002], [-2.001, 2.857, -4.002], [-16.008, 0.0, -2.001], [-18.009, 1.308, -2.001], [-12.006, 0.0, -2.001], [-14.007, 1.308, -2.001], [-8.004, 0.0, -2.001], [-10.005, 1.308, -2.001], [-4.002, 0.0, -2.001], [-6.003, 1.308, -2.001], [0.0, 0.0, -2.001], [-2.001, 1.308, -2.001], [-16.008, 4.406, 0.0], [-18.009, 2.857, 0.0], [-12.006, 4.406, 0.0], [-14.007, 2.857, 0.0], [-8.004, 4.406, 0.0], [-10.005, 2.857, 0.0], [-4.002, 4.406, 0.0], [-6.003, 2.857, 0.0], [0.0, 4.406, 0.0], [-2.001, 2.857, 0.0], [-16.008, 0.0, 2.001], [-18.009, 1.308, 2.001], [-12.006, 0.0, 2.001], [-14.007, 1.308, 2.001], [-8.004, 0.0, 2.001], [-10.005, 1.308, 2.001], [-4.002, 0.0, 2.001], [-6.003, 1.308, 2.001], [0.0, 0.0, 2.001], [-2.001, 1.308, 2.001], [-16.008, 4.406, 4.002], [-18.009, 2.857, 4.002], [-12.006, 4.406, 4.002], [-14.007, 2.857, 4.002], [-8.004, 4.406, 4.002], [-10.005, 2.857, 4.002], [-4.002, 4.406, 4.002], [-6.003, 2.857, 4.002], [0.0, 4.406, 4.002], [-2.001, 2.857, 4.002], [-16.008, 0.0, 6.003], [-18.009, 1.308, 6.003], [-12.006, 0.0, 6.003], [-14.007, 1.308, 6.003], [-8.004, 0.0, 6.003], [-10.005, 1.308, 6.003], [-4.002, 0.0, 6.003], [-6.003, 1.308, 6.003], [0.0, 0.0, 6.003], [-2.001, 1.308, 6.003], [-8.024, 4.417, 8.012], [-19.968, 4.359, 7.997], [-5.977, 2.977, 7.893], [-12.061, 4.384, 8.031], [-15.987, 4.357, 8.032], [-10.04, 2.901, 7.959], [-2.014, 2.912, 7.986], [-3.998, 4.507, 8.096], [-17.989, 2.817, 8.007], [-14.005, 2.778, 8.045], [-10.066, 1.217, 9.829], [-1.909, 1.214, 9.853], [-6.092, 1.514, 9.892], [-7.975, 5.838, 9.938], [-16.021, 5.631, 10.063], [-19.996, 5.522, 10.076], [-18.018, 1.215, 9.974], [-11.989, 5.553, 10.135], [-4.069, 0.231, 10.123], [-13.994, 1.221, 10.068], [-6.839, 2.634, 12.037], [-10.098, 2.141, 12.085], [-17.682, 2.419, 12.115], [-1.463, 2.012, 12.116], [-14.267, 2.608, 12.139], [-16.304, 4.72, 12.344], [-0.122, 4.654, 12.404], [-11.751, 4.662, 12.434], [-7.757, 5.663, 12.418], [-4.153, 5.785, 12.538], [-4.16, 3.162, 12.52], [-18.308, 4.503, 14.164], [-5.838, 5.916, 14.223], [-13.291, 4.496, 14.275], [-3.349, 1.634, 14.235], [-10.869, 5.938, 14.271], [-8.286, 1.595, 14.239], [-15.817, 5.967, 14.274], [-8.249, 4.433, 14.276], [-0.765, 5.936, 14.308], [-15.85, 3.1, 14.288], [-3.351, 4.501, 14.318], [-10.86, 3.096, 14.323], [-0.765, 3.154, 14.343], [-5.771, 3.055, 14.417], [-13.332, 1.583, 14.436], [-18.359, 1.648, 14.479], [-9.97, 4.504, 15.35], [-2.452, 5.94, 15.401], [-2.454, 3.075, 15.414], [-14.99, 4.519, 15.38], [-9.974, 1.642, 15.393], [-4.967, 1.619, 15.428], [-4.964, 4.511, 15.449], [-17.466, 5.919, 15.406], [-12.498, 3.07, 15.421], [-17.485, 3.096, 15.434], [-12.46, 5.886, 15.46], [-7.488, 5.891, 15.425], [-7.47, 3.023, 15.451], [-14.987, 1.672, 15.448], [-20.003, 1.676, 15.473], [-19.957, 4.539, 15.463], [-9.162, 5.91, 16.516], [-9.147, 3.058, 16.52], [-4.113, 5.932, 16.545], [-1.637, 1.654, 16.547], [-1.642, 4.524, 16.562], [-16.645, 4.516, 16.538], [-6.643, 1.598, 16.541], [-6.64, 4.488, 16.546], [-14.149, 5.91, 16.544], [-11.617, 1.641, 16.554], [-4.102, 3.053, 16.572], [-14.164, 3.103, 16.545], [-11.635, 4.488, 16.552], [-16.628, 1.65, 16.563], [-19.131, 5.925, 16.572], [-19.136, 3.115, 16.576], [-13.301, 1.645, 18.717], [-13.292, 4.502, 18.727], [-10.792, 5.921, 18.72], [-8.301, 1.629, 18.71], [-10.786, 3.061, 18.721], [-8.297, 4.493, 18.708], [-5.781, 5.913, 18.723], [-3.279, 1.633, 18.73], [-5.789, 3.051, 18.717], [-3.282, 4.498, 18.73], [-0.79, 5.932, 18.724], [-18.292, 1.652, 18.736], [-0.795, 3.077, 18.726], [-18.294, 4.511, 18.741], [-15.798, 5.927, 18.728], [-15.799, 3.081, 18.732], [-11.632, 1.635, 20.895], [-11.631, 4.491, 20.896], [-9.132, 5.919, 20.893], [-6.63, 1.632, 20.893], [-9.13, 3.062, 20.892], [-6.632, 4.488, 20.893], [-4.13, 5.921, 20.897], [-1.626, 1.641, 20.899], [-4.13, 3.064, 20.896], [-1.627, 4.498, 20.898], [-19.136, 5.929, 20.905], [-16.634, 1.641, 20.904], [-19.136, 3.07, 20.905], [-16.635, 4.499, 20.905], [-14.134, 5.926, 20.899], [-14.132, 3.067, 20.898], [-12.473, 5.921, 22.018], [-12.472, 3.064, 22.017], [-9.972, 4.49, 22.016], [-7.472, 5.918, 22.015], [-9.972, 1.634, 22.015], [-7.472, 3.06, 22.015], [-4.973, 4.492, 22.016], [-2.47, 5.924, 22.019], [-4.972, 1.635, 22.018], [-2.47, 3.067, 22.019], [-19.978, 4.498, 22.023], [-17.476, 5.926, 22.026], [-19.979, 1.642, 22.024], [-17.475, 3.07, 22.025], [-14.974, 4.496, 22.021], [-14.974, 1.639, 22.022], [-13.314, 1.637, 23.14], [-13.313, 4.493, 23.14], [-10.813, 5.92, 23.139], [-8.314, 1.633, 23.136], [-10.814, 3.063, 23.138], [-8.313, 4.489, 23.136], [-5.814, 5.919, 23.138], [-3.314, 1.637, 23.14], [-5.814, 3.062, 23.138], [-3.313, 4.494, 23.139], [-0.811, 5.924, 23.143], [-18.319, 1.641, 23.146], [-0.812, 3.068, 23.143], [-18.318, 4.497, 23.145], [-15.814, 5.924, 23.144], [-15.816, 3.068, 23.144], [-11.654, 1.633, 25.314], [-11.654, 4.49, 25.314], [-9.154, 5.918, 25.312], [-6.655, 1.632, 25.312], [-9.155, 3.06, 25.312], [-6.655, 4.489, 25.312], [-4.155, 5.92, 25.312], [-1.654, 1.636, 25.314], [-4.154, 3.062, 25.312], [-1.653, 4.493, 25.314], [-19.162, 5.922, 25.316], [-16.658, 1.637, 25.316], [-19.162, 3.065, 25.316], [-16.658, 4.494, 25.316], [-14.155, 5.92, 25.315], [-14.155, 3.063, 25.316], [-13.313, 1.634, 27.489], [-13.314, 4.491, 27.489], [-10.814, 5.918, 27.488], [-8.315, 1.631, 27.486], [-10.814, 3.061, 27.488], [-8.316, 4.488, 27.487], [-5.816, 5.917, 27.486], [-3.314, 1.632, 27.484], [-5.816, 3.06, 27.486], [-3.314, 4.489, 27.484], [-0.813, 5.919, 27.486], [-18.32, 1.635, 27.487], [-0.812, 3.062, 27.486], [-18.32, 4.492, 27.487], [-15.816, 5.92, 27.489], [-15.816, 3.064, 27.488], [-12.472, 5.919, 28.611], [-12.472, 3.063, 28.61], [-9.973, 4.489, 28.611], [-7.473, 5.916, 28.608], [-9.972, 1.632, 28.61], [-7.474, 3.059, 28.608], [-4.973, 4.488, 28.605], [-2.473, 5.918, 28.606], [-4.973, 1.631, 28.605], [-2.473, 3.061, 28.606], [-19.98, 4.491, 28.606], [-17.477, 5.921, 28.608], [-19.981, 1.633, 28.607], [-17.478, 3.064, 28.607], [-14.974, 4.492, 28.609], [-14.973, 1.636, 28.608], [-11.63, 1.634, 29.731], [-11.63, 4.49, 29.734], [-9.131, 5.917, 29.731], [-6.631, 1.631, 29.729], [-9.131, 3.059, 29.731], [-6.632, 4.487, 29.728], [-4.132, 5.916, 29.726], [-1.633, 1.633, 29.727], [-4.132, 3.059, 29.726], [-1.631, 4.489, 29.726], [-19.139, 5.918, 29.726], [-16.634, 1.637, 29.726], [-19.139, 3.063, 29.725], [-16.634, 4.492, 29.728], [-14.131, 5.92, 29.73], [-14.13, 3.064, 29.73], [-13.284, 1.637, 31.906], [-13.286, 4.494, 31.908], [-10.794, 5.922, 31.906], [-8.289, 1.626, 31.903], [-10.789, 3.064, 31.909], [-8.297, 4.486, 31.905], [-5.788, 5.912, 31.896], [-3.298, 1.626, 31.9], [-5.789, 3.062, 31.901], [-3.286, 4.483, 31.896], [-0.799, 5.916, 31.898], [-18.3, 1.637, 31.886], [-0.796, 3.06, 31.904], [-18.296, 4.486, 31.892], [-15.79, 5.928, 31.895], [-15.788, 3.062, 31.896]]}}], "notes_on_the_results": {"notes": ["the search could add or remove atoms at the chemical potentials given, as if from a reservoir, and the interface energy includes what that gained; had the two crystals been their only source, with pure elements left over or the alloy's proportions shifted, the same cells would give 1.58 J/m², or less if those elements reacted in turn"]}, "run_times": ["structure search with the learned potential PET-MAD, 3 runs (304 to 382 atoms): 1,239 to 1,748 s each on 16 vCPUs (AMD EPYC, Intel Xeon).", "r²SCAN relaxation in our DFT code (382 atoms): 594 s on 60 vCPUs (AMD EPYC).", "r²SCAN single point in our DFT code (382 atoms): 3,273 s on 60 vCPUs (Intel Xeon)."]}